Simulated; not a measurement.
{"formula": "AcSiI", "space_group": "P-3m1", "property": "relaxed structure and formation energy", "method": {"name": "r²SCAN+rVV10", "program": "our DFT code", "known_error": "On layered crystals in our tests, it missed measured formation enthalpies by 0.08 eV per atom and volumes by 1.9% on average."}, "notes": ["A learned potential took the relaxation's first steps, and DFT finished it. No distortion of lower symmetry was looked for, except any that an order of spins or orbitals brings, so the crystal may be unstable against one.", "The values with spin–orbit coupling rest on a further run, with no atom moved. All the others leave it out. In our tests on six compounds, our DFT code and VASP differed by 0.01 eV per atom on average in the coupling's effect on the formation energy.", "The hull is built from a list of measured and predicted phases of these elements, in the same method. Most of those were relaxed by a learned potential and then loosely by DFT, which in a few left the potential's cell as it was.", "The states at the Fermi level are averaged over about 0.1 eV.", "The formation energy is relative to fcc Ac, diamond Si and solid I₂.", "Our list of phases has no other structure of this formula, so none was compared.", "Actinium has no stable isotope, so this crystal is radioactive."], "structure": {"cell": {"a": 4.337, "c": 12.176}, "sites": [["Ac", "2c", 0, 0, 0.1755], ["Si", "2d", "1/3", "2/3", 0.0052], ["I", "2d", "1/3", "2/3", 0.6388]], "relaxed_in": "r²SCAN+rVV10", "before_relaxation": {"source": "a guess, made by putting other elements into another crystal's structure, and relaxing or resizing it with learned potentials", "space_group": "P-3m1", "cell": {"a": 4.422, "c": 12.428}, "sites": [["Ac", "2c", 0, 0, 0.1684], ["Si", "2d", "1/3", "2/3", 0.0067], ["I", "2d", "1/3", "2/3", 0.6521]]}}, "values": {"formation_energy_eV_per_atom": -1.207, "energy_above_hull_meV_per_atom": 2, "cohesive_energy_eV_per_atom": 4.58, "band_gap_eV": 0.0, "states_at_fermi_level_per_eV_per_atom": 0.32, "unenhanced_sommerfeld_coefficient_mJ_per_K2_per_mol_of_atoms": 0.74, "density_g_per_cm3": 6.4, "volume_Å3_per_atom": 33.06, "magnetic_order": "none", "formation_energy_with_spin_orbit_eV_per_atom": -1.197, "band_gap_with_spin_orbit_eV": 0.0, "states_at_fermi_level_with_spin_orbit_per_eV_per_atom": 0.31, "dimensions_of_bonding": 2, "is_polar": false, "nearest_neighbours_Å": {"Si–Si": 2.51, "Ac–Si": 3.25, "Ac–I": 3.37}, "neighbours": {"Ac": "6 Si (3 at 3.25 and 3 at 3.33 Å) and 3 I at 3.37 Å", "Si": "3 Si at 2.51 Å and 6 Ac (3 at 3.25 and 3 at 3.33 Å)", "I": "3 Ac at 3.37 Å [IAc₃ trigonal pyramid]"}, "lowest_mixture_of_other_formulas": [{"formula": "Ac4Si4I3", "space_group": "C2/m", "share_of_atoms": 0.611, "formation_energy_eV_per_atom": -1.135, "structure_is_by_analogy": true}, {"formula": "AcI3", "space_group": "P6_3/m", "share_of_atoms": 0.222, "formation_energy_eV_per_atom": -1.845, "structure_is_by_analogy": true}, {"formula": "AcSi2", "space_group": "I4_1/amd", "share_of_atoms": 0.167, "formation_energy_eV_per_atom": -0.633, "structure_is_by_analogy": true}], "energy_above_that_mixture_meV_per_atom": 2}, "notes_on_the_results": {"notes": ["Through its 3 I, Ac shares corners with 6 Ac (Ac–I–Ac 80°). That count leaves out Si.", "The strongest bonds, judged by their lengths, form layers, and the shortest contact between those is I–I at 4.21 Å.", "No lower state came from starting with parallel spins."]}, "run_times": {"relaxation_and_ground_state": ["The learned potential PET-MAD, first guess at the structure, which DFT may not use (6 atoms): 9 s on 4 vCPUs (AMD EPYC).", "Our DFT code, r²SCAN+rVV10 single point, 4 runs (6 atoms): from 16 s (192 k-points, light settings) to 67 s (192 k-points, spin-polarised, light settings) on 4 vCPUs (Intel Xeon), summing to 2.7 min.", "Our DFT code, r²SCAN+rVV10 relaxation, 2 runs (6 atoms): 59 s (576 k-points, 6 steps) and 63 s (225 k-points, 10 steps) on 16 vCPUs (Intel Xeon).", "Our DFT code, r²SCAN+rVV10 single point with band energies (6 atoms, 243 k-points, bands at 139 k-points): 11 s on 16 vCPUs (Intel Xeon).", "Our DFT code, r²SCAN+rVV10 single point with density of states (6 atoms, 144 k-points, 1,152-point k-mesh for the density of states): 15 s on 16 vCPUs (Intel Xeon).", "Our DFT code, r²SCAN+rVV10+SOC single point with density of states (6 atoms, 144 k-points, 1,152-point k-mesh for the density of states): 78 s on 16 vCPUs (Intel Xeon).", "Together these used 72 vCPU-minutes."]}}